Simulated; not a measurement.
{"formula": "La3CuSnS7", "space_group": "P6_3", "property": "lattice thermal conductivity", "of": {"temperature_K": 300}, "method": {"name": "the phonons' Boltzmann equation with three-phonon, four-phonon and isotope scattering, and wave-like tunnelling between branches, on forces from r²SCAN", "program": "The DFT code, phono3py 4.13 and FourPhonon 1.3, with our own scripts for the force constants", "known_error": "In our test of r²SCAN near 300 K on 44 crystals that are bonded in three dimensions, it lay typically 13% above single crystals' measured values and 50% above polycrystals', and one in ten was off by a factor of 2."}, "notes": ["The crystal is taken as perfectly ordered, and any mixing of its elements on one kind of site, as in a solid solution, would usually lower the conductivity, and greatly if their masses differ widely.", "The conductivity is a mean over directions, for the perfect lattice as it is at 0 K, whether or not that survives to this temperature.", "The force constants were fitted to the forces in 58 randomly displaced supercells, with Born charges found by perturbation theory with r²SCAN.", "The strongest bonds set the cubic forces' share, which says little of a loosely held atom.", "The carriers' medians are weighted by the heat that each mode carries, and that of the free path needn't be the product of the other two. These medians follow whichever modes still carry the heat, so more scattering can raise them.", "Branches are counted from the lowest at each wavevector.", "The phonons' mesh has 275 wavevectors, and a listed mode's share of the heat is that of all its equivalent wavevectors together. The modes nearest Γ also stand for the longer waves that the mesh misses, so their shares, and those of the lowest frequencies, depend on the mesh.", "Tunnelling between branches is in the conductivity, and is left out of the shares of the heat and of the medians.", "The grains' walls are taken to scatter every phonon. The values by axis within one grain have the bulk crystal's tunnelling.", "An element's sites are numbered in the order in which the structure lists them.", "Wavevectors q are in the reciprocal axes of the conventional cell.", "The values leave out spin–orbit coupling.", "The remaining notes are on the crystal's structure and ground state.", "r²SCAN puts Cu's and Ag's filled d levels too high, so such a compound's gap is typically 0.6 to 1.1 eV too narrow, and can close."], "values": {"conductivity_W_per_m_K": 1.8, "conductivity_by_axis_W_per_m_K": {"a": 1.8, "b": 1.8, "c": 2.0}, "isotopically_pure_conductivity_W_per_m_K": 1.9, "conductivity_in_100_nm_grains_W_per_m_K": 1.2, "conductivity_by_axis_within_one_100_nm_grain_W_per_m_K": {"a": 1.1, "b": 1.1, "c": 1.4}, "frequency_below_which_heat_is_carried_in_100_nm_grains_cm-1": {"50%": 40, "90%": 97}, "percent_of_heat_by_the_lowest_three_branches_in_100_nm_grains": 70, "lattice_thermal_diffusivity_mm2_per_s": 1.1, "isochoric_heat_capacity_MJ_per_m3_K": 1.62, "heat_carriers": {"median_free_path_nm": 47, "median_speed_km_per_s": 2.3, "median_lifetime_ps": 20, "percent_of_heat_capacity_that_carries_half_the_heat": 0.43}, "frequency_below_which_heat_is_carried_cm-1": {"50%": 35, "90%": 74}, "percent_of_heat_by_frequency_cm-1": {"0 to 20": 17, "20 to 40": 41, "40 to 60": 26, "60 to 80": 6, "80 to 100": 3, "100 to 120": 2, "over 120": 4}, "percent_of_heat_by_branch": {"1": 25, "2": 29, "3": 26, "4": 3, "5": 2, "6": 2, "7 to 72": 13}, "modes_that_carry_the_most_heat": [{"branch": 3, "at": "q = (1/5, 0, 1/11)", "equivalent_wavevectors": 12, "frequency_cm-1": 40, "speed_km_per_s": 4.0, "lifetime_ps": 22, "percent_of_heat": 10.5}, {"branch": 3, "at": "q = (1/5, 0, 0)", "equivalent_wavevectors": 6, "frequency_cm-1": 34, "speed_km_per_s": 3.8, "lifetime_ps": 26, "percent_of_heat": 7.4}, {"branch": 2, "at": "q = (1/5, 0, 1/11)", "equivalent_wavevectors": 12, "frequency_cm-1": 24, "speed_km_per_s": 2.5, "lifetime_ps": 35, "percent_of_heat": 6.6}, {"branch": 2, "at": "q = (1/5, 0, 0)", "equivalent_wavevectors": 6, "frequency_cm-1": 20, "speed_km_per_s": 2.5, "lifetime_ps": 52, "percent_of_heat": 6.3}, {"branch": 1, "at": "q = (1/5, 0, 0)", "equivalent_wavevectors": 6, "frequency_cm-1": 20, "speed_km_per_s": 2.6, "lifetime_ps": 40, "percent_of_heat": 5.1}, {"branch": 1, "at": "q = (1/5, 0, 1/11)", "equivalent_wavevectors": 12, "frequency_cm-1": 19, "speed_km_per_s": 2.1, "lifetime_ps": 32, "percent_of_heat": 4.5}, {"branch": 3, "at": "q = (0, 0, 1/11)", "equivalent_wavevectors": 2, "frequency_cm-1": 19, "speed_km_per_s": 3.8, "lifetime_ps": 59, "percent_of_heat": 3.5}, {"branch": 3, "at": "q = (1/5, 0, 2/11)", "equivalent_wavevectors": 12, "frequency_cm-1": 51, "speed_km_per_s": 3.3, "lifetime_ps": 11, "percent_of_heat": 2.7}], "heat_capacity_weighted_anharmonic_linewidth_percent_of_frequency": 2.0, "cubic_forces_at_classical_thermal_displacements_percent_of_harmonic": 19, "four_phonon_percent_of_heat_carrying_phonons_scattering": 8, "tunnelling_percent_of_conductivity": 9}, "structure": {"cell": {"a": 10.334, "c": 6.137}, "sites": [["La", "6c", 0.1352, 0.3569, 0], ["Cu", "2a", 0, 0, 0.0492], ["Sn", "2b", "1/3", "2/3", 0.4246], ["S", "2b", "1/3", "2/3", 0.8091], ["S", "6c", 0.0917, 0.5743, 0.2602], ["S", "6c", 0.0962, 0.2489, 0.5345]], "relaxed_in": "r²SCAN", "starting_structure": "a calculated one from the Materials Project"}, "ground_state": {"method": "r²SCAN", "program": "dft", "energy_above_hull_meV_per_atom": 0, "magnetic_order": "none"}, "notes_on_the_results": {"notes": ["The conductivity would be 9% higher without four-phonon scattering, and unchanged in the relaxation-time approximation.", "Our own correction for the longest sound waves, which phono3py's mesh samples poorly, gives 17% of the conductivity.", "Tunnelling isn't calculated again for the mean values without four-phonon scattering, with one isotope of each element and in grains, but is held at 0.16 W/(m K).", "By the fitted force constants, the lowest optical mode at Γ is 46 cm⁻¹, moving the atoms mostly perpendicular to c, with 76% of its kinetic energy on La and 16% on S (11% on S3); and the lowest mode of the waves that double the cell, at M, is 40 cm⁻¹, moving the atoms mostly perpendicular to c, with 64% of its kinetic energy on La, 20% on S (10% on S2) and 14% on Sn.", "A separate calculation of its harmonic spectrum, by frozen waves, found no imaginary mode at its own wavevectors."]}, "run_times": {"this_property": ["Drawing of randomly displaced supercells: 2 s on 4 vCPUs (Intel Xeon).", "r²SCAN single point, 62 runs: from 14 s (72 atoms, 4 k-points) to 1.7 min (120 atoms, 9 k-points) on 16 vCPUs, summing to 38 min.", "r²SCAN DFPT permittivity and Born charges with their ground state (24 atoms, 45 k-points, further k-points of its own for the field's response): 89 s on 16 vCPUs (AMD EPYC).", "phono3py and FourPhonon, phonon Boltzmann transport with three-phonon scattering and randomly sampled four-phonon processes, after a fit of force constants to given forces (24 atoms, 275 three-phonon q-points): 3.6 min on 16 vCPUs (AMD EPYC).", "Together these used 11 vCPU-hours."]}}